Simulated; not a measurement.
{"formula": "Si3N4", "space_group": "Fd-3m", "property": "relaxed structure and ground state", "method": {"name": "AM05", "program": "VASP 6.6.1", "in_general": "The crystal is relaxed with density functional theory in VASP, a plane-wave PAW code, using AM05, a GGA functional, with spin. DFT starts from a learned potential's guess (PET-MAD or PET-OMat) where that lies near the starting structure, and from the starting structure too where the guess goes far. A few collinear magnetic orders are tried wherever a moment survives, and the relaxation keeps the starting symmetry unless such an order lowers it. All this is at 0 K, for perfectly ordered crystals, without zero-point energy, spin–orbit coupling, a Hubbard U or long-range dispersion forces. VASP gives the energies, forces and stresses, and our own optimiser moves the atoms and the cell, with the stress corrected for the finite cutoff.", "caveats": ["H₂ and N₂ may have been run in smaller boxes in this functional, which moves their energies by about 4 and 3 meV per atom."]}, "structure": {"origin_choice": 2, "cell": {"a": 7.742}, "sites": [["Si", "8a", 0.125, 0.125, 0.125], ["Si", "16d", 0.5, 0.5, 0.5], ["N", "32e", 0.2574, 0.2574, 0.2574]], "relaxed_in": "AM05", "starting_structure": "a calculated one from the Open Quantum Materials Database", "before_relaxation": {"space_group": "Fd-3m", "origin_choice": 2, "cell": {"a": 7.747}, "sites": [["Si", "8a", 0.125, 0.125, 0.125], ["Si", "16d", 0.5, 0.5, 0.5], ["N", "32e", 0.2574, 0.2574, 0.2574]]}}, "values": {"volume_Å3_per_atom": 8.29, "density_g_per_cm3": 4.02, "formation_energy_eV_per_atom": -1.065, "band_gap_eV": 3.31, "least_direct_gap_eV": 3.35, "magnetic_order": "none"}, "notes_on_the_results": {"notes": ["Relaxed Si₃N₄: space group Fd-3m, 14 atoms in the primitive cell, 8.29 Å³ per atom, 4.02 g/cm³", "Neighbours: Si1 has 4 N at 1.78 Å [SiN₄ tetrahedron]. Si2 has 6 N at 1.88 Å [SiN₆ octahedron, angles 86 to 94°]. N has 4 Si (1 at 1.78 and 3 at 1.88 Å). The shortest Si–Si distance is 2.74 Å.", "Formation energy: −1.065 eV per atom, from Si (space group Fd-3m) and N₂ molecules.", "Magnetism: no moments survive from a start with parallel spins.", "Band gap (AM05): 3.31 eV, indirect, from a point near k = (0.33, 0.33, 0) to Γ. The least direct gap is 3.35 eV, at Γ. Here k is in the reciprocal axes of the conventional cell."]}, "run_times": {"this_calculation": ["VASP, AM05 single point, 2 runs (14 atoms): 13 s (4×4×4 k-mesh, spin-polarised, light settings) and 24 s (6×6×6 k-mesh) on 16 vCPUs (AMD EPYC).", "The learned potential PET-OMat, finite-difference Hessian to precondition DFT's relaxation (14 atoms): 11 s on 4 vCPUs (AMD EPYC).", "VASP, AM05 relaxation (14 atoms, 4×4×4 k-mesh, 3 steps): 32 s on 16 vCPUs (AMD EPYC).", "VASP, AM05 single point with band energies (14 atoms, 5×5×5 k-mesh, bands at 44 k-points): 34 s on 16 vCPUs (AMD EPYC).", "Together these used 28 vCPU-minutes."]}}